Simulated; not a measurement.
{"formula": "Sc5Ir4Au", "space_group": "P4/mmm", "property": "Bader charges", "method": {"name": "r²SCAN, with Bader's analysis of the density", "program": "our DFT code", "known_error": "In our tests on over 100 crystals, our DFT code's and VASP's mean charges of an element differed by 0.01 e in the median, and by about 0.3 e at most, in perchlorates, where our DFT code's match a calculation with all the electrons."}, "notes": ["Sites are numbered by element in the order of the structure's list, and are given only where an element's atoms differ by 0.05 e or more.", "A Bader charge is not an oxidation state: in a salt it's usually smaller, and in an alloy it also counts how the atoms share the space.", "Our own script averages the atoms' charges, and gives any maximum of the density on a bond between two like atoms of a non-metal or metalloid to those atoms.", "Electrons between the atoms, as in an electride, count as an atom's unless the density has a maximum there.", "The values leave out spin–orbit coupling."], "structure": {"cell": {"a": 3.177, "c": 16.975}, "sites": [["Sc", "1a", 0, 0, 0], ["Sc", "2g", 0, 0, 0.1931], ["Sc", "2g", 0, 0, 0.3878], ["Ir", "2h", 0.5, 0.5, 0.0968], ["Ir", "2h", 0.5, 0.5, 0.2921], ["Au", "1d", 0.5, 0.5, 0.5]], "relaxed_in": "r²SCAN", "starting_structure": "a calculated one from the Alexandria database"}, "values": {"mean_charges_e": {"Sc": 1.63, "Ir": -1.71, "Au": -1.34}, "charges_of_unlike_sites_e": {"Ir1": -1.67, "Ir2": -1.75}, "mean_basin_volumes_Å3": {"Sc": 9.8, "Ir": 24.2, "Au": 25.7}}, "ground_state": {"method": "r²SCAN", "program": "our DFT code", "energy_above_hull_meV_per_atom": 0, "magnetic_order": "none"}, "run_times": {"this_property": ["Our DFT code, r²SCAN single point with Bader charges (10 atoms, 484 k-points): 20 s on 4 vCPUs (AMD EPYC)."]}}